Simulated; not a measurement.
{"formula": "PtCuGa2", "space_group": "P-1", "property": "orbital make-up of the electronic states", "method": {"name": "r²SCAN, with Löwdin's projections of the states", "program": "our DFT code", "known_error": "In our tests on 61 crystals, our DFT code and VASP agreed within 0.05 eV on a centre and 1 point on a share nine times in ten, but another choice of orbitals often changes a share by 10 to 60% of itself, and typically moves a centre by 0.1 eV, or by 0.3 for an early metal's d and 0.7 for a metal's p."}, "notes": ["Our DFT code projects the states on free atoms' orbitals, made orthogonal by Löwdin's method, and our own script averages over energy, so counts and shares are approximate.", "A shell's centre is the mean energy of the middle 80% of its filled states, over all its element's atoms, and its marks are the means around their 10% and 90% points. Its count includes its share of the bonds, so a formally empty shell has one too.", "Energies are from the Fermi level, and states are counted down to −12 eV, or −17 for Ga 4s and Ga 4p. A shell may have gaps between its marks, so its centre is a mean and needn't be a level. Weight in a distant band can pull a mark far out, and the centre too.", "Densities of states are of both spins, and are converged to about 5%, except beside narrow peaks and in dips. Those at the Fermi level are averaged over about 0.1 eV, so beside a steep edge they take in its tail.", "The rest of the states lies in shells that aren't named, such as most elements' outer s, or in no orbital, as between the atoms. Most metals' empty p shells aren't projected on, so their neighbours' counts and shares take in part of that weight.", "These states are calculated without spin–orbit coupling, which would split Pt 5d."], "values": {"filled_shells": {"Pt 5d": {"electrons_per_atom": 9.0, "centre_eV": -3.88, "lower_mark_eV": -5.9, "upper_mark_eV": -2.0}, "Cu 3d": {"electrons_per_atom": 9.7, "centre_eV": -3.31, "lower_mark_eV": -4.5, "upper_mark_eV": -2.3}, "Ga 4s": {"electrons_per_atom": 1.2, "centre_eV": -7.0, "lower_mark_eV": -10.0, "upper_mark_eV": -1.7}, "Ga 4p": {"electrons_per_atom": 2.2, "centre_eV": -4.14, "lower_mark_eV": -8.5, "upper_mark_eV": -0.8}}, "states_at_the_fermi_level_per_eV_per_atom": 0.28, "mean_states_per_eV_per_atom_in_ranges_from_the_fermi_level": {"−1.5 to 0 eV": 0.33, "−0.3 to 0 eV": 0.28, "0 to 0.3 eV": 0.26, "0 to 1.5 eV": 0.26}, "shares_at_the_fermi_level_percent": {"Ga 4p": 49, "Pt 5d": 19, "Ga 4s": 12, "Cu 3d": 7, "the rest": 13}, "states_at_the_fermi_level_per_eV_per_atom_of_its_element": {"Pt 5d": 0.21, "Cu 3d": 0.081, "Ga 4s": 0.066, "Ga 4p": 0.27}}, "structure": {"cell": {"a": 4.544, "b": 4.744, "c": 6.507, "alpha": 72.76, "beta": 70.54, "gamma": 72.67}, "sites": [["Pt", "2i", 0.2249, 0.1475, 0.1743], ["Cu", "2i", 0.271, 0.1264, 0.6467], ["Ga", "2i", 0.2209, 0.6847, 0.5043], ["Ga", "2i", 0.2241, 0.7104, 0.0157]], "relaxed_in": "r²SCAN", "starting_structure": "a calculated one from the Alexandria database"}, "ground_state": {"method": "r²SCAN", "program": "our DFT code", "energy_above_hull_meV_per_atom": 112, "magnetic_order": "none"}, "notes_on_the_results": {"notes": ["Within 1.5 eV of the Fermi level the density of states, per eV and atom and averaged over about 0.1 eV, is highest (0.38) at the lower end of that range. Within 1.5 eV of the Fermi level it is lowest (0.23) at the upper end of that range."]}, "run_times": {"this_property": ["Our DFT code, r²SCAN single point with density of states (8 atoms, 432 k-points, 2,640-point k-mesh for the density of states): 43 s on 16 vCPUs (AMD EPYC)."]}}